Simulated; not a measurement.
{"formula": "Sc3RhZn2", "space_group": "Cmmm", "property": "orbital make-up of the electronic states", "method": {"name": "r²SCAN, with Löwdin's projections of the states", "program": "our DFT code", "known_error": "In our tests on 61 crystals, our DFT code and VASP agreed within 0.05 eV on a centre and 1 point on a share nine times in ten, but another choice of orbitals often changes a share by 10 to 60% of itself, and typically moves a centre by 0.1 eV, or by 0.3 for an early metal's d and 0.7 for a metal's p."}, "notes": ["Our DFT code projects the states on free atoms' orbitals, made orthogonal by Löwdin's method, and our own script averages over energy, so counts and shares are approximate.", "A shell's centre is the mean energy of the middle 80% of its filled states, over all its element's atoms, and its marks are the means around their 10% and 90% points. Its count includes its share of the bonds, so a formally empty shell has one too.", "In our tests against measurement (in arXiv:1505.05245 and arXiv:2007.11150), r²SCAN put the d states of Zn and Cd 1.6 to 3.2 eV too high.", "Energies are from the Fermi level, and states are counted down to −12 eV, or −17 for Sc 3d and Zn 3d. A shell may have gaps between its marks, so its centre is a mean and needn't be a level. Weight in a distant band can pull a mark far out, and the centre too.", "Densities of states are of both spins, and are converged to about 5%, except beside narrow peaks and in dips. Those at the Fermi level are averaged over about 0.1 eV, so beside a steep edge they take in its tail.", "The rest of the states lies in shells that aren't named, such as most elements' outer s, or in no orbital, as between the atoms. Most metals' empty p shells aren't projected on, so their neighbours' counts and shares take in part of that weight.", "The d shell of Sc is wide enough to take in part of the neighbours' states, so its weight in the filled states and at the Fermi level can be too high."], "values": {"filled_shells": {"Sc 3d": {"electrons_per_atom": 2.0, "centre_eV": -1.9, "lower_mark_eV": -4.5, "upper_mark_eV": -0.3}, "Rh 4d": {"electrons_per_atom": 8.4, "centre_eV": -2.78, "lower_mark_eV": -3.6, "upper_mark_eV": -1.8}, "Zn 3d": {"electrons_per_atom": 9.9, "centre_eV": -7.32, "lower_mark_eV": -7.5, "upper_mark_eV": -7.2}}, "states_at_the_fermi_level_per_eV_per_atom": 0.58, "mean_states_per_eV_per_atom_in_ranges_from_the_fermi_level": {"−1.5 to 0 eV": 0.59, "−0.3 to 0 eV": 0.53, "0 to 0.3 eV": 0.65, "0 to 1.5 eV": 0.83}, "shares_at_the_fermi_level_percent": {"Sc 3d": 64, "Rh 4d": 9, "Zn 3d": 1, "the rest": 26}, "states_at_the_fermi_level_per_eV_per_atom_of_its_element": {"Sc 3d": 0.75, "Rh 4d": 0.32, "Zn 3d": 0.015}}, "structure": {"cell": {"a": 4.642, "b": 13.839, "c": 3.323}, "sites": [["Sc", "2a", 0, 0, 0], ["Sc", "4i", 0, 0.3403, 0], ["Rh", "2c", 0.5, 0, 0.5], ["Zn", "4j", 0, 0.1701, 0.5]], "relaxed_in": "r²SCAN", "starting_structure": "a calculated one from the Alexandria database"}, "ground_state": {"method": "r²SCAN", "program": "our DFT code", "energy_above_hull_meV_per_atom": 11, "magnetic_order": "none"}, "notes_on_the_results": {"notes": ["Within 1.5 eV of the Fermi level the density of states, per eV and atom and averaged over about 0.1 eV, is highest (1.59) at +1.45 eV. Within 1.5 eV of the Fermi level it is lowest (0.42) at the lower end of that range."]}, "run_times": {"this_property": ["Our DFT code, r²SCAN single point with density of states (6 atoms, 704 k-points, 4,500-point k-mesh for the density of states): 23 s on 16 vCPUs (AMD EPYC)."]}}